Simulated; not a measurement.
{"formula": "C12H8Cl6O2", "space_group": "P-1", "property": "electric field gradients and quadrupole couplings", "method": {"name": "r²SCAN+rVV10", "program": "dft", "known_error": "In our tests on 74 crystals, 83 quadrupole couplings of various elements lay typically 10% from the measured ones, and within 25% four times in five, though small ones can be far off."}, "notes": ["The gradients are for atoms at rest. Vzz is the tensor's principal value of largest size. A coupling is the size of eQVzz/h, for the isotope's tabulated quadrupole moment Q (Stone, IAEA, INDC(NDS)-0833, 2021). A site's number counts its element's sites in the structure's order.", "Our tests had no ²H. Where water or a CH₃, NH₃ or NH₄ group turns, a measured coupling is an average, and can be far smaller.", "The remaining notes are on the crystal's structure and ground state.", "In a crystal of molecules, the gap in r²SCAN+rVV10 was typically 35 to 45% narrower than by G₀W₀ in our tests."], "caution": "Some of these results are doubtful; see the notes after them.", "values": {"sites": {"C1": {"Vzz_1e21_V_per_m2": 2.57, "asymmetry": 0.53}, "C2": {"Vzz_1e21_V_per_m2": 2.94, "asymmetry": 0.37}, "C3": {"Vzz_1e21_V_per_m2": 2.49, "asymmetry": 0.58}, "C4": {"Vzz_1e21_V_per_m2": -2.97, "asymmetry": 0.83}, "C5": {"Vzz_1e21_V_per_m2": -1.36, "asymmetry": 0.82}, "C6": {"Vzz_1e21_V_per_m2": 3.03, "asymmetry": 0.51}, "C7": {"Vzz_1e21_V_per_m2": 3.1, "asymmetry": 0.43}, "C8": {"Vzz_1e21_V_per_m2": 4.93, "asymmetry": 0.07}, "C9": {"Vzz_1e21_V_per_m2": 2.36, "asymmetry": 0.65}, "C10": {"Vzz_1e21_V_per_m2": -1.41, "asymmetry": 0.73}, "C11": {"Vzz_1e21_V_per_m2": -3.33, "asymmetry": 0.87}, "C12": {"Vzz_1e21_V_per_m2": 1.28, "asymmetry": 0.59}, "H1": {"Vzz_1e21_V_per_m2": 2.86, "asymmetry": 0.04, "isotope": "2H", "quadrupole_coupling_size_MHz": 0.198, "highest_NQR_line_MHz": 0.15}, "H2": {"Vzz_1e21_V_per_m2": 2.78, "asymmetry": 0.09, "isotope": "2H", "quadrupole_coupling_size_MHz": 0.192, "highest_NQR_line_MHz": 0.148}, "H3": {"Vzz_1e21_V_per_m2": 2.67, "asymmetry": 0.02, "isotope": "2H", "quadrupole_coupling_size_MHz": 0.184, "highest_NQR_line_MHz": 0.139}, "H4": {"Vzz_1e21_V_per_m2": 2.73, "asymmetry": 0.1, "isotope": "2H", "quadrupole_coupling_size_MHz": 0.189, "highest_NQR_line_MHz": 0.146}, "H5": {"Vzz_1e21_V_per_m2": 2.73, "asymmetry": 0.03, "isotope": "2H", "quadrupole_coupling_size_MHz": 0.189, "highest_NQR_line_MHz": 0.143}, "H6": {"Vzz_1e21_V_per_m2": 2.64, "asymmetry": 0.03, "isotope": "2H", "quadrupole_coupling_size_MHz": 0.183, "highest_NQR_line_MHz": 0.138}, "H7": {"Vzz_1e21_V_per_m2": 2.76, "asymmetry": 0.1, "isotope": "2H", "quadrupole_coupling_size_MHz": 0.19, "highest_NQR_line_MHz": 0.148}, "H8": {"Vzz_1e21_V_per_m2": 2.73, "asymmetry": 0.02, "isotope": "2H", "quadrupole_coupling_size_MHz": 0.188, "highest_NQR_line_MHz": 0.142}, "O1": {"Vzz_1e21_V_per_m2": 15.7, "asymmetry": 0.44, "isotope": "17O", "quadrupole_coupling_size_MHz": 9.71, "highest_NQR_line_MHz": 2.82}, "O2": {"Vzz_1e21_V_per_m2": -15.4, "asymmetry": 0.07, "isotope": "17O", "quadrupole_coupling_size_MHz": 9.51, "highest_NQR_line_MHz": 2.85}, "Cl1": {"Vzz_1e21_V_per_m2": 39.3, "asymmetry": 0.05, "Vzz_axis": "towards a neighbouring C", "isotope": "35Cl", "quadrupole_coupling_size_MHz": 77.6, "highest_NQR_line_MHz": 38.8}, "Cl2": {"Vzz_1e21_V_per_m2": 36.7, "asymmetry": 0.04, "Vzz_axis": "towards a neighbouring C", "isotope": "35Cl", "quadrupole_coupling_size_MHz": 72.6, "highest_NQR_line_MHz": 36.3}, "Cl3": {"Vzz_1e21_V_per_m2": 36.7, "asymmetry": 0.15, "Vzz_axis": "towards a neighbouring C", "isotope": "35Cl", "quadrupole_coupling_size_MHz": 72.4, "highest_NQR_line_MHz": 36.3}, "Cl4": {"Vzz_1e21_V_per_m2": 36.8, "asymmetry": 0.15, "Vzz_axis": "towards a neighbouring C", "isotope": "35Cl", "quadrupole_coupling_size_MHz": 72.8, "highest_NQR_line_MHz": 36.5}, "Cl5": {"Vzz_1e21_V_per_m2": 38.0, "asymmetry": 0.05, "Vzz_axis": "towards a neighbouring C", "isotope": "35Cl", "quadrupole_coupling_size_MHz": 75.1, "highest_NQR_line_MHz": 37.6}, "Cl6": {"Vzz_1e21_V_per_m2": 36.6, "asymmetry": 0.04, "Vzz_axis": "towards a neighbouring C", "isotope": "35Cl", "quadrupole_coupling_size_MHz": 72.3, "highest_NQR_line_MHz": 36.2}}}, "structure": {"cell": {"a": 7.881, "b": 8.202, "c": 11.362, "alpha": 89.74, "beta": 85.89, "gamma": 76.08}, "sites": [["C", "2i", 0.0265, 0.3206, 0.3027], ["C", "2i", 0.0892, 0.1418, 0.2561], ["C", "2i", 0.1337, 0.4091, 0.2519], ["C", "2i", 0.1543, 0.1763, 0.1279], ["C", "2i", 0.2666, 0.0635, 0.3114], ["C", "2i", 0.268, 0.0971, 0.4402], ["C", "2i", 0.2709, 0.2888, 0.1723], ["C", "2i", 0.3339, 0.274, 0.7808], ["C", "2i", 0.3757, 0.1957, 0.4612], ["C", "2i", 0.3936, 0.1648, 0.2513], ["C", "2i", 0.4146, 0.2506, 0.5772], ["C", "2i", 0.4682, 0.2449, 0.3515], ["H", "2i", 0.1917, 0.0454, 0.5071], ["H", "2i", 0.2428, 0.2297, 0.8418], ["H", "2i", 0.3039, 0.9293, 0.2897], ["H", "2i", 0.3005, 0.4109, 0.7788], ["H", "2i", 0.3904, 0.8051, 0.6473], ["H", "2i", 0.4482, 0.3814, 0.3454], ["H", "2i", 0.4678, 0.23, 0.8064], ["H", "2i", 0.4966, 0.0845, 0.1941], ["O", "2i", 0.3149, 0.2067, 0.667], ["O", "2i", 0.4744, 0.6723, 0.4097], ["Cl", "2i", 0.0141, 0.7162, 0.959], ["Cl", "2i", 0.0646, 0.9814, 0.7309], ["Cl", "2i", 0.1357, 0.6212, 0.5895], ["Cl", "2i", 0.1309, 0.6129, 0.2739], ["Cl", "2i", 0.2736, 0.9927, 0.0502], ["Cl", "2i", 0.3823, 0.3831, 0.0624]], "relaxed_in": "r²SCAN+rVV10", "starting_structure": "a measured one from the Crystallography Open Database"}, "ground_state": {"method": "r²SCAN+rVV10", "program": "dft", "energy_above_hull_meV_per_atom": 270, "magnetic_order": "none"}, "notes_on_the_results": {"notes": ["By Löwdin's projections, Cl1's p orbital along the axis of Vzz holds 1.24 electrons, and the two across it 1.95 each on average; Cl4's p orbital along the axis of Vzz holds 1.24 electrons, and the two across it 1.91 each on average; Cl5's p orbital along the axis of Vzz holds 1.25 electrons, and the two across it 1.94 each on average. These counts move charge from anions to cations, so they compare only between sites with like neighbours, and to about 0.03 electron. In our tests such counts followed large changes of a gradient, but not always those of about 10%.", "Where the asymmetry is near 1, Vzz's sign and axis say little."]}, "run_times": {"this_property": ["r²SCAN+rVV10 single point with electric field gradients (56 atoms, 60 k-points): 23 s on 16 vCPUs (AMD EPYC).", "r²SCAN+rVV10 single point (56 atoms, 60 k-points): 64 s on 16 vCPUs (Intel Xeon).", "Together these used 23 vCPU-minutes."]}}